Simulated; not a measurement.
{"formula": "BaCdPF", "space_group": "P4/nmm", "property": "electric field gradients and quadrupole couplings", "method": {"name": "r²SCAN", "program": "dft", "known_error": "In our tests on 74 crystals, 83 quadrupole couplings of various elements lay typically 10% from the measured ones, and within 25% four times in five, though small ones can be far off."}, "notes": ["The gradients are for atoms at rest. Vzz is the tensor's principal value of largest size. A coupling is the size of eQVzz/h, for the isotope's tabulated quadrupole moment Q (Stone, IAEA, INDC(NDS)-0833, 2021).", "The remaining notes are on the crystal's structure and ground state.", "The gap in r²SCAN is typically 20 to 30% too narrow, by our tests."], "values": {"sites": {"Ba": {"Vzz_1e21_V_per_m2": 3.51, "asymmetry": 0.0, "Vzz_axis": "along c", "isotope": "137Ba", "quadrupole_coupling_size_MHz": 20.0, "highest_NQR_line_MHz": 10.0}, "Cd": {"Vzz_1e21_V_per_m2": -1.03, "asymmetry": 0.0}, "P": {"Vzz_1e21_V_per_m2": 0.33, "asymmetry": 0.0}, "F": {"Vzz_1e21_V_per_m2": 0.35, "asymmetry": 0.0}}}, "structure": {"origin_choice": 2, "cell": {"a": 4.347, "c": 9.529}, "sites": [["Ba", "2c", 0.25, 0.25, 0.3419], ["Cd", "2a", 0.75, 0.25, 0], ["P", "2c", 0.25, 0.25, 0.831], ["F", "2b", 0.75, 0.25, 0.5]], "relaxed_in": "r²SCAN", "starting_structure": "a calculated one from the Materials Project"}, "ground_state": {"method": "r²SCAN", "program": "dft", "energy_above_hull_meV_per_atom": 0, "magnetic_order": "none"}, "run_times": {"this_property": ["r²SCAN single point with electric field gradients (8 atoms, 216 k-points): 6 s on 4 vCPUs (AMD EPYC)."]}}